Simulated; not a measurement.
{"series": "Rh(CH2CHCH2)3* → Rh(CH2CHCH2)2(CH2CHCH)* + H* on Rh(211)", "what_changes": "the layer that covers the face", "about": "These values are gathered from the members' own records, and the series may have further members that aren't given here. A pair of members is compared in the methods that have both. The methods disagree on it if two put it in opposite orders, each by more than any stated margin, and it's otherwise too close to tell if one is within that margin. Signs are counted likewise. A percentage is null where the mean size is within the margin. Agreement between methods doesn't show that they're right.", "quantities": [{"quantity": "the top above the free molecule, in eV", "methods_and_checks": ["Plane-wave PAW DFT. rev-vdW-DF2 made the structures and vibrations, from starts that learned potentials proposed, and r²SCAN+rVV10, optB88-vdW and RPBE are single points on those structures. optB88-vdW is close kin to rev-vdW-DF2, so their agreement shows little. RPBE has no dispersion, so it binds large fragments too weakly, to the slab and to each other. A star marks what is adsorbed. Energies are electronic, with no zero-point energy unless they say so. PET-MAD ran with D3 dispersion. A covered cell keeps its whole layer, and no barrier to getting through that is counted. Against 15 barriers of small molecules on Ru, Rh, Ir and NiAl, derived from measurements (three are those of functionals that match molecular beams, one of them RPBE), the mean absolute error was 0.41 eV (46% of the mean size) in rev-vdW-DF2, 0.50 (55%) in r²SCAN+rVV10, 0.35 (39%) in optB88-vdW and 0.16 (18%) in RPBE. On average rev-vdW-DF2 put the 7 from the gas 0.56 eV (77%) too low, the 5 splittings on the surface 0.29 eV (31%) too low and the 3 recombinations 0.28 eV (22%) too high. In rev-vdW-DF2, 29 differences between them of over 0.2 eV (0.87 on average) were 58% off, and 86% had the right sign. So rev-vdW-DF2 missed our pass mark (0.2 eV and 25%, with differences under 50% off and 85% right in sign). RPBE met it. Trends between faces are barely tested. No measured case had a halogen, a precursor or a large ligand, or was on Mo or a silicide. That check is of clean faces. Among spectators only two values were checked, water's binding among O on Ru and CO's barrier to burning among O on Rh (with 0.44 of a layer, against the measured 0.5), and the mean absolute error was 0.18 eV (20% of the mean size) in rev-vdW-DF2, 0.33 (37%) in r²SCAN+rVV10, 0.18 (21%) in optB88-vdW and 0.27 (30%) in RPBE. These are too few for a pass."], "members": [{"member": "none", "rev-vdW-DF2": -3.81, "r²SCAN+rVV10": -4.45, "optB88-vdW": -3.62, "RPBE": -1.06}, {"member": "CH2CHCH2*, 4 in the cell, or 2.2 a nm²", "note": "Its own record lists doubts.", "rev-vdW-DF2": -1.86, "r²SCAN+rVV10": -2.44, "optB88-vdW": -1.74, "RPBE": 1.95}, {"member": "CO*, 13 in the cell, or 7.3 a nm²", "note": "Its own record lists doubts.", "rev-vdW-DF2": -1.69, "r²SCAN+rVV10": -2.43, "optB88-vdW": -1.4, "RPBE": 2.9}, {"member": "NH*, 14 in the cell, or 7.9 a nm²", "note": "Its own record lists doubts. ", "rev-vdW-DF2": -0.59, "r²SCAN+rVV10": -1.18, "optB88-vdW": -0.58, "RPBE": 2.41}, {"member": "O*, 14 in the cell, or 7.9 a nm²", "note": "Its own record lists doubts.", "rev-vdW-DF2": -1.58, "r²SCAN+rVV10": -2.18, "optB88-vdW": -1.49, "RPBE": 1.31}, {"member": "H*, 20 in the cell, or 11.2 a nm²", "note": "On the lowest proposed path DFT couldn't converge this step's saddle, so the barrier is only an estimate, which may be too high or too low. Its own record lists doubts.", "rev-vdW-DF2": -2.26, "r²SCAN+rVV10": -2.96, "optB88-vdW": -1.99, "RPBE": 0.81}], "agreement": {"margin": 0.05, "all methods but RPBE": {"on_each_member's_sign": {"agree": 6, "disagree": 0}, "on_each_pair's_order": {"agree": 13, "disagree": 1, "too_close_to_tell": 1}}, "all methods": {"on_each_member's_sign": {"agree": 1, "disagree": 5}, "on_each_pair's_order": {"agree": 11, "disagree": 3, "too_close_to_tell": 1}}, "r²SCAN+rVV10 against rev-vdW-DF2": {"on_each_member's_sign": {"agree": 6, "disagree": 0}, "on_each_pair's_order": {"agree": 14, "disagree": 0, "too_close_to_tell": 1}, "mean_difference": -0.642, "mean_absolute_difference_as_percent_of_the_mean_size": 32.7, "mean_absolute_difference_in_changes_between_members_as_percent_of_their_mean_size": 6.4}, "optB88-vdW against rev-vdW-DF2": {"on_each_member's_sign": {"agree": 6, "disagree": 0}, "on_each_pair's_order": {"agree": 14, "disagree": 1}, "mean_difference": 0.162, "mean_absolute_difference_as_percent_of_the_mean_size": 8.2, "mean_absolute_difference_in_changes_between_members_as_percent_of_their_mean_size": 11.0}, "RPBE against rev-vdW-DF2": {"on_each_member's_sign": {"agree": 1, "disagree": 5}, "on_each_pair's_order": {"agree": 12, "disagree": 3}, "mean_difference": 3.35, "mean_absolute_difference_as_percent_of_the_mean_size": 170.6, "mean_absolute_difference_in_changes_between_members_as_percent_of_their_mean_size": 65.7}}}]}